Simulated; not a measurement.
{"formula": "Ba2ZnF6", "space_group": "I4/mmm", "property": "Seebeck coefficient against doping and temperature", "of": {"carriers": "holes"}, "method": {"name": "Boltzmann equation at a constant relaxation time, on HSE06's bands with spin–orbit coupling, as our own script fitted them to its levels and r²SCAN's", "program": "The DFT code and BoltzTraP2 26.3.1"}, "notes": ["BoltzTraP2 interpolated the bands from 124 k-points that symmetry leaves distinct, and misses further points near the edges by about 1 meV.", "Each mass is that of one parabolic band with as many holes and the same conductivity or Seebeck coefficient.", "While one sign of carrier conducts, the coefficient depends on how the relaxation time changes with energy, and not on its length. The second set of values has scattering in proportion to the density of states, which in doped crystals missed measurements by more, nearly always falling short, and sometimes had the wrong sign.", "Doping only moves the Fermi level in the static crystal's bands, which is crude at 10²¹ per cm³. Phonon drag and polarons are left out, and whether the crystal can be so doped or so heated isn't calculated.", "The remaining notes are on the crystal's structure and ground state.", "The gap of a halide in r²SCAN is typically 25 to 35% too narrow, by our tests."], "caution": "Some of these results are doubtful; see the notes after them.", "values": {"net_doping_per_cm3": [1e+18, 1e+19, 1e+20, 1e+21], "seebeck_coefficient_microvolt_per_K": {"300 K": [791, 593, 395, 200], "600 K": [831, 632, 434, 232], "900 K": [847, 648, 450, 248]}, "seebeck_coefficient_with_scattering_by_density_of_states_microvolt_per_K": {"300 K": [774, 577, 383, 216], "600 K": [860, 662, 464, 266], "900 K": [880, 682, 483, 281]}, "seebeck_coefficient_by_axis_microvolt_per_K": {"a": {"300 K": [791, 593, 396, 200], "600 K": [831, 632, 434, 231], "900 K": [846, 648, 449, 248]}, "c": {"300 K": [716, 518, 322, 158], "600 K": [864, 666, 469, 285], "900 K": [920, 724, 526, 330]}}, "conductivity_over_relaxation_time_1e18_per_ohm_m_s": {"300 K": [0.0059, 0.059, 0.59, 6.1], "600 K": [0.0061, 0.061, 0.61, 6.2], "900 K": [0.0061, 0.061, 0.61, 6.1]}, "conductivity_over_relaxation_time_by_axis_1e18_per_ohm_m_s": {"a": {"300 K": [0.0088, 0.088, 0.88, 9.1], "600 K": [0.0092, 0.092, 0.92, 9.2], "900 K": [0.0091, 0.091, 0.91, 9.1]}, "c": {"300 K": [3.5e-05, 0.00034, 0.0033, 0.024], "600 K": [3e-05, 0.0003, 0.003, 0.03], "900 K": [3.9e-05, 0.00039, 0.0039, 0.041]}}, "fermi_level_below_the_valence_band_top_eV": {"300 K": [-0.17, -0.11, -0.05, 0.02], "600 K": [-0.39, -0.27, -0.15, -0.02], "900 K": [-0.61, -0.44, -0.26, -0.07]}, "conductivity_mass_in_electron_masses": {"300 K": [4.8, 4.8, 4.8, 4.6], "600 K": [4.6, 4.6, 4.6, 4.6], "900 K": [4.6, 4.6, 4.6, 4.7]}, "seebeck_mass_in_electron_masses": {"300 K": [10, 10, 10, 9.6], "600 K": [6.8, 6.8, 6.8, 6.3], "900 K": [5.1, 5.1, 5.1, 4.8]}, "highest_power_factor_over_relaxation_time_1e10_W_per_m_K2_s": {"300 K": 24, "600 K": 33, "900 K": 37}, "doping_at_that_power_factor_per_cm3": {"300 K": 1e+21, "600 K": 1e+21, "900 K": 1e+21}, "seebeck_coefficient_at_that_power_factor_microvolt_per_K": {"300 K": 200, "600 K": 232, "900 K": 248}, "gap_of_these_bands_eV": 7.34}, "structure": {"cell": {"a": 4.122, "c": 15.965}, "sites": [["Ba", "4e", 0, 0, 0.3496], ["Zn", "2a", 0, 0, 0], ["F", "4c", 0, 0.5, 0], ["F", "4d", 0, 0.5, 0.25], ["F", "4e", 0, 0, 0.1212]], "relaxed_in": "r²SCAN", "starting_structure": "a calculated one from the Materials Project"}, "ground_state": {"method": "r²SCAN", "program": "dft", "energy_above_hull_meV_per_atom": 4, "magnetic_order": "none"}, "notes_on_the_results": {"notes": ["The bands are r²SCAN's, corrected by a fit to HSE06's own levels at 42 k-points. Near the edges the fit misses a point that is left out of it by about 4 meV, on average.", "The bands have a gap of 7.34 eV, against a gap of 5.71 eV in r²SCAN with spin–orbit coupling.", "Within 0.3 eV of their top, the valence bands have maxima at the zone-boundary point k = (0.5, 0.5, 0) (one valley) and at the zone-boundary point k = (0.5, 0.5, 0) (one valley, 0.23 eV lower). Here k is in the reciprocal axes of the conventional cell. Valleys with a barrier of under 15 meV between them count as one.", "The values without an axis are for grains of all orientations side by side. It can conduct under 5% as well along c as it does at best, so the coefficient there is of little use.", "The highest power factor is sought among the dopings of 10¹⁷ to 10²¹ per cm³ that give the coefficient the carriers' own sign, and leave the Fermi level within 0.5 eV of the gap. At 300, 600 and 900 K it is still rising at one of those limits."], "on_the_method": {"known_error": "In our only tests with gaps over 1 eV in r²SCAN, on three oxides and TiCoSb, whose gaps reach 2.2 eV, it fell short of all 14 measured coefficients, typically by a third."}}, "run_times": {"this_property": ["r²SCAN+SOC single point with band energies, 2 runs (9 atoms, 64 k-points): 12 s (bands at 48 k-points) and 20 s (bands at 137 k-points) on 16 vCPUs (AMD EPYC).", "r²SCAN+SOC single point with band energies, 2 runs (9 atoms, 64 k-points): 12 s (bands at 3 k-points) and 13 s (bands at 12 k-points) on 4 vCPUs (AMD EPYC).", "Gaussian-process model of a hybrid's correction to the bands, 3 runs: 2 s each on 4 vCPUs (AMD EPYC), summing to 6 s.", "HSE06+SOC single point with band energies, 2 runs (9 atoms, 75 k-points, light settings): 65 s (bands at 12 k-points) and 1.7 min (bands at 18 k-points) on 16 vCPUs (AMD EPYC).", "BoltzTraP2, band interpolation and Boltzmann transport (9 atoms, 7 bands, 124 irreducible k-points): 7 s on 4 vCPUs (AMD EPYC).", "BoltzTraP2, band interpolation and search for valleys (9 atoms, 7 bands, 124 irreducible k-points): 4 s on 4 vCPUs (AMD EPYC).", "Together these used 56 vCPU-minutes."]}}